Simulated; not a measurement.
{"formula": "Ta2NiSe7", "space_group": "C2/m", "property": "one free layer's structure and bands, and the energy to peel it off the crystal", "method": {"name": "r²SCAN+rVV10", "program": "dft", "known_error": "In our tests its exfoliation energies lay within the wide scatter of measurements for three crystals and 35% under the one measurement for a fourth, and of gapless layers only graphene has been compared, whose work function it put 0.3 eV too low."}, "notes": ["The layer's values leave out spin–orbit coupling.", "The shortest contact between the crystal's layers is Se–Se.", "The layer was relaxed with about 14 Å of vacuum between its images, keeping its symmetry, and wasn't tested for distortions or unstable vibrations. Its cell is converged to about 0.3% by its stress, with any steps made between relaxations in fixed cells.", "The space group and the ground state are the bulk crystal's, as are the sizes of the errors in the later notes, though their warnings about the method hold for the layer too."], "caution": "Some of these results are doubtful; see the notes after them.", "structure": {"free_layer": {"layer_group_in_its_standard_setting": "p2_1/m11", "cell": {"a": 3.486, "b": 18.678, "gamma": 90.0}, "columns": ["element", "x", "y", "height_Å"], "atoms": [["Ni", 0.75, 0.2255, -0.665], ["Ni", 0.25, 0.7745, 0.665], ["Ta", 0.25, 0.4201, -1.23], ["Ta", 0.25, 0.0941, -0.189], ["Ta", 0.75, 0.9059, 0.189], ["Ta", 0.75, 0.5799, 1.23], ["Se", 0.75, 0.4679, -2.97], ["Se", 0.75, 0.3352, -2.34], ["Se", 0.25, 0.18, -2.076], ["Se", 0.75, 0.0183, -1.509], ["Se", 0.25, 0.8513, -1.361], ["Se", 0.25, 0.5647, -0.725], ["Se", 0.75, 0.7027, -0.274], ["Se", 0.25, 0.2973, 0.274], ["Se", 0.75, 0.4353, 0.725], ["Se", 0.75, 0.1487, 1.361], ["Se", 0.25, 0.9817, 1.509], ["Se", 0.75, 0.82, 2.076], ["Se", 0.25, 0.6648, 2.34], ["Se", 0.25, 0.5321, 2.97]], "relaxed_in": "r²SCAN+rVV10"}, "bulk_crystal": {"cell": {"a": 13.997, "b": 3.495, "c": 18.633, "beta": 108.59}, "sites": [["Ni", "4i", 0.1896, 0, 0.2112], ["Ta", "4i", 0.2723, 0, 0.9106], ["Ta", "4i", 0.3477, 0, 0.6012], ["Se", "4i", 0.0223, 0, 0.4178], ["Se", "4i", 0.0668, 0, 0.2943], ["Se", "4i", 0.1353, 0, 0.9879], ["Se", "4i", 0.2394, 0, 0.7004], ["Se", "4i", 0.3002, 0, 0.4465], ["Se", "4i", 0.3429, 0, 0.1727], ["Se", "4i", 0.4161, 0, 0.8607]], "relaxed_in": "r²SCAN+rVV10", "starting_structure": "a calculated one from the Materials Project"}}, "values": {"exfoliation_energy_meV_per_Å2": 23.3, "exfoliation_energy_meV_per_atom": 76, "layer_band_gap_eV": 0.0, "layer_states_at_fermi_level_per_eV_per_atom": 0.13, "layer_band_overlap_eV": 0.13, "layer_work_function_eV": 5.17, "layer_magnetic_order": "none", "layer_thickness_between_outermost_nuclei_Å": 5.94, "layer_strain_when_freed_percent": {"least": -0.3, "greatest": 0.2}, "layer_spacing_in_the_crystal_Å": 6.63, "shortest_contact_between_layers_Å": 3.32}, "ground_state": {"method": "r²SCAN+rVV10", "program": "dft", "energy_above_hull_meV_per_atom": 10, "magnetic_order": "none"}, "notes_on_the_results": {"notes": ["The layer's bands overlap only slightly, and the method makes gaps too narrow, so the real layer may have one."]}, "run_times": {"this_property": ["r²SCAN+rVV10 single point, 2 runs (20 atoms): 28 s (48 k-points, cell with vacuum) and 81 s (480 k-points) on 16 vCPUs (AMD EPYC).", "r²SCAN+rVV10 single point, 11 runs (20 atoms): from 23 s (48 k-points, cell with vacuum) to 2.0 min (480 k-points) on 16 vCPUs (AMD EPYC), summing to 15 min.", "r²SCAN+rVV10 relaxation in a fixed cell, 4 runs (20 atoms, 48 k-points, cell with vacuum): from 53 s (5 steps) to 71 s (7 steps) on 16 vCPUs (AMD EPYC), summing to 4.1 min.", "r²SCAN+rVV10 single point with band energies, 3 runs (20 atoms, 48 k-points, cell with vacuum): from 47 s (bands at 26 k-points) to 1.8 min (bands at 97 k-points) on 16 vCPUs (AMD EPYC), summing to 3.8 min.", "Together these used 6.6 vCPU-hours."]}}